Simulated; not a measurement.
{"formula": "SnTa2O6", "space_group": "C2/c", "property": "point defect", "of": {"defect": "Cl on O's site", "site": ["O", "8f", 0.073, 0.08, 0.5945]}, "method": {"name": "r²SCAN supercell at one k-point, searched from several starting structures in PBEsol, relaxed in VASP, given its energies by single points in our DFT code, corrected for its size, and set against HSE06's band edges", "program": "VASP 6.6.1 for the supercells' structures, with our DFT code for their energies, our DFT code for the band edges and the permittivity, and pydefect 0.10.1 for the correction", "known_error": "Twenty donors' levels were 0.15 eV from measured ones on average, but the seven deeper than 0.1 eV were 0.4 off and the worst 1.4; formation energies were 0.5 eV off for Schottky and Frenkel pairs, nearly all in halides, and a like calculation of neutral oxygen vacancies was 0.8 eV off. All those tests but the oxygen vacancies' had VASP's energies for the supercells, and not our DFT code's. The cells weren't relaxed again in our DFT code, which would usually change the energies only slightly. A capture's relaxation and emission peak are more sensitive to that."}, "notes": ["Cl₂ and O₂ are taken as no richer than at 1000 K and 1 bar, and all else is at 0 K.", "The remaining notes are on the crystal's structure and ground state.", "The gap in r²SCAN is typically 20 to 30% too narrow, by our tests."], "caution": "Some of these results are doubtful; see the notes after them.", "values": {"host_band_gap_eV": 3.03, "stable_charges": [1, 0, -1], "transition_levels": [{"charges": "+1/0", "above_valence_band_eV": 2.56, "below_conduction_band_eV": 0.47, "kind": "electron localised at the defect"}, {"charges": "0/-1", "above_valence_band_eV": null, "below_conduction_band_eV": null}], "formation_energy_with_fermi_level_at_valence_band_top_eV": {"+1": 0.03, "0": 2.59, "-1": 5.22}, "formation_energy_with_fermi_level_in_mid_gap_eV": 1.54, "growth_for_these_energies": {"favours_the_defect": "most", "chemical_potentials_from_elements_at_0_K_eV": {"Cl": -1.71, "O": -3.06}, "in_equilibrium_with": ["elemental Sn", "solid Ta₂O₅ (structure by analogy)", "solid SnCl₂ from the Materials Project"]}, "unpaired_electrons": {"+1": 0, "0": 1, "-1": 0}, "capture_of_a_carrier": {"charge_before": 0, "captures": "hole", "zero_phonon_line_eV": 2.56, "relaxation_energy_eV": 0.81, "mean_phonon_energy_meV": 74, "huang_rhys_factor": 10.9, "classical_barrier_to_nonradiative_capture_eV": 0.95, "emission_peak_if_radiative_eV": 1.75, "emission_width_at_300_K_eV": 0.61}}, "structure": {"cell": {"a": 17.264, "b": 4.87, "c": 5.556, "beta": 91.38}, "sites": [["Sn", "4e", 0, 0.2289, 0.25], ["Ta", "8f", 0.1699, 0.2434, 0.6635], ["O", "8f", 0.073, 0.08, 0.5945], ["O", "8f", 0.1442, 0.4594, 0.928], ["O", "8f", 0.2188, 0.062, 0.3515]], "relaxed_in": "r²SCAN", "starting_structure": "a calculated one from the Materials Project"}, "ground_state": {"method": "r²SCAN", "program": "our DFT code", "energy_above_hull_meV_per_atom": 0, "magnetic_order": "none"}, "notes_on_the_results": {"notes": ["Charges from +1 to −1 were calculated, in a supercell of 72 atoms whose images lie 10.4 Å apart. There, at one mean-value k-point, away from Γ, VASP relaxed eleven defect structures with PBEsol, and then, with r²SCAN, the best at each charge that the defect held. A relaxation stops, often at its first step in the second functional, once it is predicted to gain under 4 meV more in the first or 8 meV in the second, and that gain is counted. One that runs out of steps may have up to 50 meV left. The size correction (after Kumagai and Oba) uses a static permittivity of 21 to 123 by axis. Of three sites it is on the one that is lowest at a charge of +1, by 0.43 and 0.94 eV in PBEsol. Its other charges were started only there, and on another site its levels may differ.", "Aligned by the mean electrostatic potential, HSE06's valence-band top lies 0.29 eV below r²SCAN's, and its conduction-band bottom 0.33 eV above r²SCAN's, whose gap is 2.42 eV with the supercell's settings. These values leave out spin–orbit coupling, which narrows the ground state's gap by 0.05 eV. Unless it is said below, a deep level stays put while those edges move, so its depth changes by that edge's shift.", "The formation energies and levels are from single points in our DFT code with r²SCAN, at the same k-point, on the structures that VASP relaxed: the perfect cell's and the defect's at charges of +1 and −1, and also as the trapped electron distorts it. The elements' energies are our DFT code's too, as the chemical potentials are. The structures, the spins, the orbitals that decide which states count and the relaxation that follows a capture are VASP's. So are r²SCAN's own gap and band edges above, and the energy by which the perfect crystal traps a carrier, which therefore compares only roughly with the energies here.", "At the level (+1/0) the electron is localised on a single Ta (one with 1 Cl and 5 O neighbours). Its energy is taken from the orbital that it fills, in the distorted cell with that orbital empty, since r²SCAN would spread it out, and moves with the conduction-band bottom from r²SCAN to HSE06. The level (0/−1) isn't settled, since if the localised electron comes out too deep, it comes out too near the conduction band. The crossing (+1/−1) doesn't depend on that, and lies 2.60 eV above the valence-band top.", "At a charge of +1, it has 1 Ta at 2.38 Å, 2 Sn at 2.67 Å and 1 O at 2.77 Å, where O had 1 Ta at 1.88 Å, 2 Sn at 2.16 to 2.38 Å and 1 O at 2.82 Å, and one Sn atom has moved 0.8 Å away from the defect's site. At a charge of −1, it has 1 Ta at 2.42 Å, 2 Sn at 2.64 to 2.72 Å and 3 O at 2.78 to 2.94 Å, where O had 1 Ta at 1.88 Å, 2 Sn at 2.16 to 2.38 Å and 3 O at 2.73 to 2.89 Å, and lies 0.3 Å off the site, and one Sn atom has moved 0.8 Å away from the defect's site. At a charge of 0 the defect has the localised electron. 53% of its orbital is on one Ta, with 12% on another Ta nearby. The first Ta's 5 bonds to O, of 1.84 to 2.17 Å, change by between −0.02 and +0.10 Å, and its bond to Cl, of 2.38 Å, lengthens by 0.01 Å.", "At a charge of 0 the defect can capture a hole from the valence-band top, which frees 2.56 eV. The atoms then move, by 2.7 amu^½ Å in mass-weighted distance, and give 0.81 eV to phonons, so the emission peaks at 1.75 eV. Of that relaxation, 0.28 eV is the correction for the cell's size, mostly for the ions' polarisation beyond it. The motion and its forces are only those within the cell. By the forces that set off that motion, the phonons' mean energy is 74 meV, and so the Huang–Rhys factor is 11. That makes the band 0.58 eV wide at half its height in the cold, and 0.61 eV at 300 K. The two states' parabolas cross 0.95 eV up, which is the classical barrier to capture without light. Any error in HSE06's gap passes into these energies. Stiff modes rule the phonons' mean energy, so the Huang–Rhys factor is a lower bound. The hole is taken from its band's edge, though by this method it first traps itself in this crystal, by 0.38 eV, which would lower the zero-phonon line by as much. In our tests in GaN, this method's emission peaks were 0.15 to 0.9 eV too low.", "By this method an electron also traps itself in the perfect crystal, by perhaps 0.19 eV, so no more than the rest of its depth binds it to the defect.", "These numbers aren't settled, and are only for information. Counted from the valence-band top, the runs put the level (0/−1) at 2.63 eV.", "The charge 0 is stable by only 0.04 eV, which is within this method's error, so it may not be stable at all. Only the nearest neighbours are listed, so longer bonds may be left out. In such a compound of Ta, HSE06's gap may be too wide as well as too narrow, and the levels' depths err with it. The edges' error also passes into the formation energies of charged states, and of those with a shallow or localised carrier.", "The remaining notes are on the crystal's structure and ground state.", "The crystal's relaxation began in space group Cc with 18 atoms in the primitive cell, and ended within 0.03 Å of the higher symmetry of space group C2/c."]}, "run_times": {"this_property": ["Our DFT code, r²SCAN single point, 5 runs: from 8 s (18 atoms, 36 k-points) to 48 s (72 atoms, 1 k-point) on 4 vCPUs, summing to 2.4 min.", "Our DFT code, HSE06 single point with band energies (18 atoms, 36 k-points, bands at 3 k-points): 67 s on 16 vCPUs (AMD EPYC).", "Our DFT code, r²SCAN single point with band energies, 2 runs (18 atoms, 100 k-points): 13 s (bands at 4 k-points) and 31 s (bands at 14 k-points) on 4 vCPUs.", "Our DFT code, r²SCAN DFPT Γ-point phonons, permittivity and Born charges with their ground state (18 atoms, 72 k-points, further k-points of its own for the field's response): 49 s on 16 vCPUs (AMD EPYC).", "pydefect, finite-size charge corrections, 14 runs: 2 to 4 s each on 4 vCPUs (AMD EPYC), summing to 44 s.", "Its runs, timed or not, include those on the perfect crystal, and any on an element, but not those behind its hull of competing phases."]}}